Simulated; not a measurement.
{"property": "binding of a point defect to a dislocation", "host": "SiC", "host_structure": "zinc-blende", "dislocation": "30° Shockley partial", "burgers_vector": "1/6⟨112⟩, 1.78 Å long", "line": "⟨110⟩", "glide_plane": "{111}", "core": "C core", "form": "glide set, with its core atoms paired along the line", "defect": "Ni in place of Si", "series": ["Substitutes for Si, and its vacancy, at the 30° Shockley partial (C core) in 3C-SiC, by defect", "Ni in place of Si at the dislocations of 3C-SiC, by dislocation"], "definition": "The defect's energy in the perfect crystal less that at its best place found at the core, each over the same cell without it, so that a positive value means attraction. The defect is defined by the atoms added and removed, and may take any shape. The main value has the Fermi level at the middle of each method's own gap, and on each side the charge that HSE06 makes stable there, among those found. The cores' own bands keep their filling.", "cell": "A periodic cell of 576 atoms, 12.3 Å long along the line, has two straight dislocations of opposite sign, joined by a ribbon of intrinsic stacking fault. Each lies 15 Å from the nearest other, and the cell was strained to cancel its mean stress, except along the line. The two cores are chemically unlike. One dislocation takes the defect.", "method": "Plane-wave PAW DFT in our DFT code, at 0 K, with no vibrations or spin–orbit coupling. Every run has a cutoff of 330 eV (the middle of its fade, and below the program's default for many elements) and Gaussian smearing of 0.01 eV. r²SCAN relaxed the structures, at its own lattice. The values in HSE06 and a dielectric-dependent r²SCAN hybrid (15.3% exact exchange, which is 1/ε∞ in r²SCAN) are single points on those. Each supercell's energy follows our DFT code's search for lower electronic states, magnetic ones included. The reference is a perfect supercell of 576 atoms with the same length along the line. Forces are under 0.02 eV/Å, at the k-point (¼, ¼, ¼). Charged cells have Kumagai and Oba's correction, with r²SCAN's static permittivity (a mean of 9.8), and the two cells are aligned by the potential at the atoms farthest from the cores. A charge counts only where our own test finds its carriers bound to the defect, and not spread through the cell or along a core. A carrier that only a hybrid's own relaxation would trap is missed.", "search": "At the core the learned potential PET-OMat made 67 relaxations, from unlike sites and from random leaps. At each charge of the main search another learned potential relaxed 45 starts. DFT relaxed 21 structures: the lowest of those and some sites picked for their strain or bonding, and at other charges its own lowest and some with a bond opened. The perfect crystal was searched likewise, with 5 in DFT.", "known_errors": "This kind of calculation missed its small check against measurements. In Si, r²SCAN binds neutral O 44% and neutral B 90% more strongly than measured, and neutral Au 53% more weakly, though measurements average over sites. A weaker check of sites, mostly against images of nitride alloys, passed with 9 of 10: in eight cases in GaN, AlN and diamond (four from one experiment) r²SCAN puts the solute on the observed side of the core, as its size alone would, and in GaN it picks the dislocation that gathers more Al, but not the one that gathers more Mg. Binding energies in other hosts, and the charge levels, are unchecked. In 15 repeats, a cell with 1.8 times the atoms changed r²SCAN's binding by 0.025 eV (3%) on average, and by up to 0.08 eV (20%) for a charged dopant in GaAs. In 5, a longer line changed it by 0.016 eV (1%) on average. In 29 random cases, two searches from different seeds, one twice as wide and neither with exchanges of atoms, gave main values within 0.05 eV in 25. For a vacancy and an interstitial in SiC they differed by 0.6 and 0.7 eV (19 and 66%). In 6 cases the energy at some charge differed by over 0.1 eV, so the other charges and the levels are less sure. On 67 bindings in 14 semiconductors, r²SCAN in VASP differed by 0.024 eV (2%) on average, and at most by 0.18 eV (43%), for Cu in InP. That leaves out five in which VASP ended in another spin state, and those in which it gave no value. In 58 tests of r²SCAN, PBEsol and RPBE on small cells, these settings gave forces within 0.5% of those at 600 eV with the default cores.", "charge": {"at_the_core": 0, "in_the_perfect_crystal": -1}, "binding_energy_eV": {"r²SCAN": 1.44, "HSE06": 1.33, "dielectric-dependent r²SCAN hybrid": 1.19}, "agreement": "All find attraction. They span 0.25 eV, or 19% of their mean size.", "by_charge": {"+2": {"r²SCAN at the core": "changes the other dislocation's bonds, probably by passing carriers to it", "r²SCAN in the perfect crystal": "4 C at 1.91 Å, 0.0 μB"}, "+1": {"r²SCAN at the core": "changes the other dislocation's bonds, probably by passing carriers to it", "r²SCAN in the perfect crystal": "4 C at 1.93 Å, 1.0 μB"}, "0": {"r²SCAN at the core": "4 C at 1.95–2.00 Å, 0.0 μB", "r²SCAN in the perfect crystal": "4 C at 1.95 Å, 2.0 μB", "binding_eV": {"r²SCAN": 1.44, "HSE06": 1.53}}, "−1": {"r²SCAN at the core": "4 C at 1.98–2.04 Å, 1.0 μB", "r²SCAN in the perfect crystal": "4 C at 1.98 Å, 3.0 μB", "binding_eV": {"r²SCAN": 1.25, "HSE06": 1.25}}, "−2": {"r²SCAN at the core": "4 C at 1.98–2.07 Å, 0.0 μB, but not stable while the clean core is neutral, so the core itself may hold these carriers", "r²SCAN in the perfect crystal": "4 C at 1.98–1.99 Å, 2.0 μB, and metastable, as freeing carriers to a band gains 0.41 eV"}}, "charge_levels": {"about": "Transitions between the charges that count, in eV above the perfect crystal's valence edge, so with no shallow, hydrogen-like ones. HSE06 has only the charges that r²SCAN makes stable, or nearly so, in or near its gap, at the core or in the crystal. The core's are given only within the window in which the clean core stays neutral, as judged by the clean array's bands and by opening a bond to trap two carriers.", "r²SCAN": {"crystal's_gap": 1.72, "in_the_perfect_crystal": {"+2/+1": 0.03, "+1/0": 0.41, "0/−1": 0.86}, "window": [0.49, 1.72], "at_the_core": {"0/−1": 1.06}, "binding_eV_with_the_Fermi_level_at_the_window's_ends": [1.44, 1.25]}, "HSE06": {"crystal's_gap": 2.23, "in_the_perfect_crystal": {"+2/+1": 0.06, "+1/0": 0.5, "0/−1": 0.92}, "window": [0.53, 2.23], "at_the_core": {"0/−1": 1.2}, "binding_eV_with_the_Fermi_level_at_the_window's_ends": [1.53, 1.25]}}, "by_place": {"about": "r²SCAN's binding at each unlike place that it relaxed, with the charge 0 there and in the perfect crystal.", "columns": ["x from the core's middle (Å)", "y", "the clean site's volume (% over the crystal's)", "nearest atoms", "binding (eV)"], "rows": [[1.3, 0.2, 10.7, "4 C at 1.95–2.00 Å, with 0 μB, for 2 in the crystal", 1.44], [-1.6, 0.2, 10.6, "4 C at 1.94–1.99 Å, with 0 μB, for 2 in the crystal", 1.3], [-0.1, -2.2, 0.4, "4 C at 1.87–1.97 Å, with 0 μB, for 2 in the crystal", 0.82], [1.5, 0.4, -0.3, "4 C at 1.90–1.97 Å, with 0 μB, for 2 in the crystal", 0.58], [0.7, -4.9, -3.4, "4 C at 1.87–1.95 Å", 0.11], [-6.4, -7.3, 0.1, "4 C at 1.94–1.96 Å", 0.02, "between the dislocations"]]}, "structures_in_r²SCAN": {"about": "Of the main states. Atoms are given in Å from the guest, with z along the line, and at the core y normal to {111}. The crystal's nearest neighbours are 1.89 Å apart. A Löwdin charge depends on its basis, and suits only a comparison of the two places.", "clean_core": {"period_ang": 6.16, "in_6.16_ang_of_line": {"rings_of_3_4_5_or_7_atoms": {"5": 3}, "atoms_without_their_four_usual_neighbours": {"C bonded to 1 C and 3 Si": 2}}, "shortest_and_longest_bonds_ang": {"Si–C": [1.81, 1.98], "C–C": [1.74, 1.74]}, "least_and_greatest_bond_angle_deg": [89, 128]}, "at_the_core": {"ang_from_the_core's_middle": 1.3, "side": "level with its middle", "clean_site's_Voronoi_volume_percent_over_the_crystal's": 10.7, "clean_site's_neighbours": {"C": 4}, "electron's_potential_energy_at_the_clean_site_over_the_far_atoms'_eV": -0.25, "nearest_atoms": "4 C at 1.95–2.00 Å", "ang_off_its_site": 0.12, "host_atoms_that_moved_over_0.3_bonds": 0, "Lowdin_charge_e": 0.93, "moment_added_to_the_cell_muB": 0.0, "atoms": ["Ni 0.00 0.00 0.00", "C -1.46 -0.70 1.09", "C 1.08 -0.62 1.52", "C 1.00 -0.47 -1.65", "C -0.07 1.93 -0.48", "Si -1.01 2.49 1.04", "Si -1.47 -2.49 0.34", "Si 0.14 0.04 2.96", "Si 1.11 -2.37 -1.46", "Si 2.77 0.09 1.35", "Si 1.72 2.58 -0.37", "Si -3.07 0.10 0.59", "Si 1.14 -2.49 1.61", "C -1.49 -0.74 2.73", "Si 2.77 0.13 -1.70", "Si 0.18 0.09 -3.25", "C -0.05 1.92 2.66", "C -0.65 -2.99 -1.33"]}, "in_the_perfect_crystal": {"nearest_atoms": "4 C at 1.98 Å", "ang_off_its_site": 0.0, "host_atoms_that_moved_over_0.3_bonds": 0, "Lowdin_charge_e": 1.12, "moment_added_to_the_cell_muB": 3.0, "guest's_Hirshfeld_moment_muB": 1.56, "charge_correction_eV": 0.09, "atoms": ["Ni 0.00 0.00 0.00", "C 0.93 -0.66 -1.61", "C 0.93 -0.66 1.61", "C -1.86 -0.66 0.00", "C 0.00 1.98 0.00", "Si 0.01 0.00 -3.07", "Si 0.01 0.00 3.07", "Si -1.78 -2.50 0.00", "Si 1.77 2.51 0.00", "Si -2.66 0.00 -1.53", "Si 0.89 -2.50 1.54", "Si 0.89 -2.50 -1.54", "Si -2.66 0.00 1.53", "Si 2.66 0.00 -1.54", "Si -0.88 2.51 -1.53", "Si -0.88 2.51 1.53", "Si 2.66 0.00 1.54"]}}, "run_times": ["r²SCAN relaxation of the host alone in the dipole's cell, with a search for lower electronic states, in our DFT code (576 atoms): 290 s on 16 vCPUs (AMD EPYC).", "a search of a defect's sites and shapes, with the learned potential PET-OMat, 2 runs (576 atoms): 169 to 232 s each on 16 vCPUs (AMD EPYC, Intel Xeon).", "r²SCAN relaxation of the defect in the dipole's cell, with a search for lower electronic states, in our DFT code, 21 runs (576 atoms): 34 to 233 s each on one H100.", "relaxations with a learned potential, and not DFT, 10 runs (576 atoms): 3 to 11 s each on one shared H100.", "HSE06 single point of the defect in the dipole's cell, with a search for lower electronic states, in our DFT code, 2 runs (576 atoms): 75 to 102 s each on one H100.", "HSE06 single point of the host alone in the dipole's cell, with a search for lower electronic states, in our DFT code (576 atoms): 27 s on one H200.", "r²SCAN relaxation of carriers that the clean core traps, in the dipole's cell, with a search for lower electronic states, in our DFT code, 2 runs (576 atoms): 24 to 25 s each on one H100.", "HSE06 single point of carriers that the clean core traps, in the dipole's cell, with a search for lower electronic states, in our DFT code (576 atoms): 36 s on one H100.", "dielectric-dependent r²SCAN hybrid single point of the defect in the dipole's cell, with a search for lower electronic states, in our DFT code (576 atoms): 118 s on one H100.", "dielectric-dependent r²SCAN hybrid single point of the host alone in the dipole's cell, with a search for lower electronic states, in our DFT code (576 atoms): 38 s on one H200.", "r²SCAN relaxation of the host alone in the perfect supercell, with a search for lower electronic states, in our DFT code (576 atoms): 245 s on 16 vCPUs (AMD EPYC).", "r²SCAN relaxation of the defect in the perfect supercell, with a search for lower electronic states, in our DFT code, 5 runs (576 atoms): 31 to 42 s each on one H100.", "HSE06 single point of the defect in the perfect supercell, with a search for lower electronic states, in our DFT code, 5 runs (576 atoms): 39 to 209 s each on one H100.", "HSE06 single point of the host alone in the perfect supercell, with a search for lower electronic states, in our DFT code (576 atoms): 29 s on one H200.", "dielectric-dependent r²SCAN hybrid single point of the defect in the perfect supercell, with a search for lower electronic states, in our DFT code (576 atoms): 48 s on one H100.", "dielectric-dependent r²SCAN hybrid single point of the host alone in the perfect supercell, with a search for lower electronic states, in our DFT code (576 atoms): 36 s on one H200."]}